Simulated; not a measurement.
{"formula": "Pd9Ga2Sb", "space_group": "P4/mmm", "property": "optical response and colour of a metal", "method": {"name": "r²SCAN", "program": "dft", "known_error": "In our tests on 21 metals, its reflectance near 633 nm missed the measured one by 4 percentage points in the median, but by 19 to 28 in copper, TiN and AuAl₂, and in an earlier test by 38 in VN."}, "notes": ["The spectrum is that of independent particles, without local fields or spin–orbit coupling. The free electrons' damping isn't calculated, but taken as 0.1 eV. The transitions between bands are smeared by 0.1 eV, and their lifetimes, which would smooth peaks and dips, are left out.", "A reflectance is a flat surface's at normal incidence, and the colour is that of its mirror reflection in daylight. They and ε are means over polarisations. The film is free-standing and has that mean ε, and the sunlight is AM1.5G. The sphere is far smaller than the wavelength, and a value for a range is a mean over photon energy.", "The lowest plasmon is taken as the first energy at which ε₁ rises through zero with an ε₂ under 2, or under 5 if that zero is sharp."], "values": {"unscreened_plasma_energy_of_free_electrons_eV": 3.27, "least_unscreened_plasma_energy_over_polarisations_eV": 3.12, "polarisation_of_plasmon_and_onset": "none, as they are those of the mean ε", "lowest_plasmon_eV": null, "interband_onset_eV": null, "reflectance_percent": {"450 nm": 62, "550 nm": 65, "633 nm": 65, "650 nm": 66}, "permittivity_at_633_nm": {"ε1": -7.9, "ε2": 31}, "interband_ε2": {"0.5 eV": 37, "0.75 eV": 41, "1 eV": 38, "1.25 eV": 42, "1.5 eV": 49, "2 eV": 30, "3 eV": 14, "5 eV": 5.5}, "plasmonic_quality_−ε1/ε2_at_633_nm": 0.25, "colour_CIELAB": {"L*": 84, "a*": -1, "b*": 1, "C*": 2}, "sunlight_absorbed_by_an_opaque_piece_percent": 36, "daylight_through_a_10_nm_film_percent": 15, "width_of_hyperbolic_range_eV": 0.0, "absorption_of_a_small_sphere_in_water_um2_per_um3": {"400 to 700 nm": 12, "700 to 1350 nm": 2.8}, "mean_interband_ε2_from_800_to_2500_nm": 42}, "structure": {"cell": {"a": 3.94, "c": 11.726}, "sites": [["Pd", "1a", 0, 0, 0], ["Pd", "2e", 0, 0.5, 0.5], ["Pd", "2g", 0, 0, 0.3364], ["Pd", "4i", 0, 0.5, 0.1738], ["Ga", "2h", 0.5, 0.5, 0.3411], ["Sb", "1c", 0.5, 0.5, 0]], "relaxed_in": "r²SCAN", "starting_structure": "a calculated one from the Alexandria database"}, "ground_state": {"method": "r²SCAN", "program": "dft", "energy_above_hull_meV_per_atom": 43, "magnetic_order": "none"}, "notes_on_the_results": {"notes": ["The free electrons' plasma energy is 3.27 eV (3.3 across c and 3.1 along c). The mean ε₁ first rises through zero at 0.48 eV, but with an ε₂ of 47 that is too damped to count as a plasmon. The mean ε has no plasmon up to 24 eV.", "Up to 8 eV, the mean ε₂ of the transitions between bands has a local peak of 49 at 1.5 eV. It is already over 1 at 0.3 eV, the lowest energy that is looked at, so no onset is given.", "At 633 nm, depending on the polarisation, it reflects 63% across c and 69% along c, a contrast of 5 points by the unrounded values.", "The absorption of a small sphere of it in water has no strong, clear peak between 0.5 and 5 eV, but rises to 84 μm² per μm³ by 5 eV. The sphere's plasmon needs ε₁ near −3.5 and a small ε₂.", "From 1.58 eV to 1.72 eV, ε₁ is negative for one polarisation and positive for another, and that is the widest of several such stretches. But to count as hyperbolic it has to be larger in size than ε₂ in both, and no such range is 0.05 eV wide. Within that stretch it comes nearest at 1.66 eV, where ε is −4.3 + 43i across c and 5.0 + 51i along c."]}, "run_times": {"this_property": ["r²SCAN single point with independent-particle optics (12 atoms, 324 k-points, 162-point k-mesh for the optics, 204 bands, k·p interpolation between the k-points): 4.3 min on 4 vCPUs (Intel Xeon)."]}}